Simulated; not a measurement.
{"material": "amorphous SiO₂/largely crystalline HfO₂ with an oxide layer of 50% Tc and 50% Y, at 3.6×10¹⁴ cations/cm²", "family": "thinner and thicker dipole layers between amorphous silica and largely crystalline hafnia", "design": {"dopant": "Tc", "codopant": "Y", "share": 50, "cations": 4}, "added_cations_1e14_per_cm2": {"Tc": 1.81, "Y": 1.81}, "method": "Learned potentials made this structure. NEP89 quenched the two films, and PET-MAD relaxed them, and then, with every mass set to 25 u, melted the middle of the stack at 5000 K, held it at 3200 K for 4.5 ps, cooled it to 1400 K in 9 ps and then to 100 K, and relaxed it. r²SCAN at 500 eV (PAW, Γ point, dipole correction) then relaxed it for up to 12 steps, towards 0.12 eV/Å. Atoms tagged 0 stayed where the potentials put them, and those tagged 2 moved as one body. The undoped stacks' and crystalline oxides' values were calculated beforehand in the DFT code, with the same PAW files. A threshold shift is the vacuum step of a blank, which is the same stack with a layer of HfO₂, less this stack's. In trials with Tc alone, at eight cations a cell, no chain of bonds joined the silica to the hafnia in 8 of 11 cells. The shift of such a cell is that of two separate faces with the oxide between them, and not of a bonded gate stack. The blank's layer has as many cations as this one. What HSE06 adds to the blank is taken from a blank with eight. No cell was tested for whether bonds still join the silica to the hafnia.", "check_against_measurements": "At this dose the method failed its check. With La, Al and Y, mean shifts from the blank were 0.165 V off, where predicting no shift gives 0.166, though the three came out in the measured order. From the stack with no layer, which wasn't the check's zero, they were 0.05 V off. The measured values were interpolated or scaled from other doses, and the other elements and quantities are unchecked at this one. No measured shift was compared for Tc. Measured with Y alone, in other stacks: −0.14 V for 0.1 nm of its oxide, and −0.22 V for 0.7 nm (Zheng et al., IEEE Transactions on Electron Devices, 2022).", "limits": "There is no silicon channel, gate metal or fixed charge, and the layer was put at the interface by hand. The potentials have no explicit long-range electrostatics. PET-MAD's energies favour large dipoles more than r²SCAN's do, so it probably exaggerates differences between layers. The slab's free faces can set its gap. The melt's height is fixed by an assumed volume for each oxide, which the added thickness mostly repeats.", "note": "This is one small glass. Its step scatters from glass to glass by 0.6 to 1.2 V, depending on the layer, so only the mean of many is a prediction. A state's shares are as the DFT code divides it among the atoms, and another division would give other shares.", "zero_of_the_shifts": "The blank only adds HfO₂ to HfO₂, which should shift nothing, yet its vacuum step lies 0.21 ± 0.05 V from that of the stack with no layer, for an unknown cause. So the zero of these shifts is unsure by about that much, and those from the blank were mostly more negative than the measured ones.", "threshold_shift_of_all_cells_V": {"mean": -0.266, "standard_error": 0.083, "cells": 114, "mean_from_the_stack_with_no_layer": -0.044}, "r2SCAN": {"vacuum_step_hafnia_less_silica_eV": -1.759, "slab_gap_eV": 0.301, "highest_filled_state_shares": {"O": 0.96, "Si": 0.03, "Hf": 0.01, "Tc": 0.0, "Y": 0.0}, "lowest_empty_state_shares": {"O": 0.47, "Si": 0.01, "Hf": 0.02, "Tc": 0.5, "Y": 0.0}, "threshold_shift_V": -0.093, "largest_force_left_eV_per_angstrom": 0.084, "dopants": {"Tc": {"effective_coordination_number": 3.86, "oxygen_bond_angstrom": 1.719, "share_of_its_oxygens_on_Si": 0.25, "share_of_its_oxygens_on_Hf": 0.38}, "Y": {"effective_coordination_number": 5.34, "oxygen_bond_angstrom": 2.264, "share_of_its_oxygens_on_Si": 0.25, "share_of_its_oxygens_on_Hf": 0.75}}, "Si_O_Si_bridges": 45, "oxygens_on_one_Si": 7, "O_O_bonds": 0}, "structure_from_the_learned_potentials": {"cell_angstrom": [10.5, 10.5, 29.0], "elements": "O O O O Si O Si O O O O O Si O O Si Si Si O Si Si O O O Si O Si O O Si O O O Si O O O O O Si Si O O Si O O O O O Si Si O O O O O O Si Si O Si O O O Si Si O O Si O O Si O O Hf Hf O O O O O O O O O Hf Hf O Hf O Hf Hf Hf Hf O O Hf O Hf O O O O O O O O Hf Hf O Hf Hf Hf O O O Hf O O O O O O Hf O Hf O O O O O O Hf Hf O O O Hf O O O O Hf Hf Tc O O O O O Tc O O O O O Y Y", "tags": "10110000110111101011100100001110110111110001000101110100000011100101001011211212112221121211122221221211121222221122222121121111121221211112221211111111111111", "positions_angstrom": [[3.467, 9.318, 11.313], [8.443, 6.073, 7.902], [9.23, 5.389, 12.996], [5.591, 0.064, 12.169], [9.724, 2.888, 8.384], [2.887, 0.908, 8.088], [4.263, 3.494, 7.056], [10.034, 6.24, 5.892], [1.08, 9.338, 9.933], [1.077, 9.047, 12.372], [4.219, 4.968, 6.389], [9.169, 6.155, 10.661], [3.458, 1.844, 9.329], [4.964, 6.547, 10.454], [0.976, 4.417, 11.773], [7.697, 0.242, 5.913], [10.482, 10.155, 12.995], [8.454, 5.959, 6.269], [7.268, 1.574, 11.039], [2.373, 3.679, 11.365], [8.328, 4.941, 11.568], [3.634, 6.554, 8.251], [2.22, 6.694, 6.086], [0.965, 0.634, 13.881], [1.938, 1.7, 7.002], [7.77, 4.581, 5.679], [6.352, 8.117, 6.173], [4.83, 7.526, 6.029], [6.926, 5.658, 12.18], [6.076, 0.584, 10.711], [8.886, 3.353, 11.844], [3.028, 2.708, 6.3], [8.922, 8.846, 9.143], [8.782, 5.367, 9.294], [8.655, 2.882, 7.196], [9.378, 1.887, 9.612], [4.505, 0.028, 17.851], [2.969, 3.13, 12.788], [2.348, 2.316, 10.437], [8.858, 1.878, 11.152], [7.491, 9.409, 8.556], [9.236, 10.458, 5.47], [0.541, 7.594, 7.987], [1.976, 8.69, 11.1], [6.641, 9.567, 5.441], [3.904, 3.24, 8.648], [10.012, 4.357, 9.018], [6.603, 9.834, 9.83], [6.643, 8.289, 7.756], [3.468, 6.261, 9.868], [5.572, 6.475, 11.926], [3.926, 9.522, 13.873], [7.672, 0.173, 7.548], [0.859, 5.955, 14.168], [0.144, 10.117, 7.755], [0.609, 8.67, 5.586], [5.844, 3.1, 6.885], [0.024, 8.908, 8.835], [0.727, 7.261, 6.387], [7.322, 1.73, 5.361], [0.254, 4.807, 13.175], [6.001, 9.839, 15.646], [3.148, 4.799, 10.486], [1.306, 0.767, 5.83], [0.179, 10.134, 6.124], [4.639, 9.313, 12.418], [0.671, 2.4, 7.802], [2.334, 7.189, 10.585], [3.73, 6.478, 6.653], [7.495, 7.1, 5.627], [4.778, 1.203, 9.981], [7.357, 3.101, 6.268], [7.77, 4.285, 18.675], [7.106, 1.694, 19.046], [7.303, 7.16, 23.211], [0.896, 3.43, 19.476], [3.71, 1.162, 15.452], [8.451, 1.911, 23.638], [2.225, 3.093, 16.049], [8.777, 3.662, 21.826], [7.066, 9.189, 18.954], [9.991, 8.866, 20.036], [3.201, 5.407, 23.636], [0.803, 3.658, 21.633], [0.764, 8.91, 23.591], [0.367, 0.231, 19.368], [2.061, 2.183, 14.276], [8.452, 8.909, 23.639], [8.782, 8.694, 17.92], [6.052, 3.663, 21.626], [5.922, 0.272, 19.451], [6.2, 3.462, 19.416], [0.88, 7.356, 19.546], [7.304, 3.661, 23.212], [3.207, 8.914, 23.635], [6.011, 8.912, 23.58], [4.643, 8.913, 22.105], [6.913, 6.163, 14.849], [9.895, 8.911, 22.116], [3.206, 1.911, 23.635], [5.018, 7.2, 17.887], [3.522, 3.661, 21.818], [9.704, 0.721, 11.956], [10.41, 5.427, 19.887], [4.775, 8.868, 20.012], [3.527, 7.161, 21.826], [3.291, 8.795, 16.311], [4.642, 1.913, 22.105], [7.306, 0.159, 23.212], [0.762, 1.912, 23.593], [9.894, 1.912, 22.118], [2.056, 3.659, 23.216], [9.194, 5.424, 18.042], [4.55, 5.304, 15.834], [8.776, 7.164, 21.82], [6.006, 5.412, 23.583], [2.056, 7.161, 23.216], [6.053, 7.159, 21.624], [0.805, 7.164, 21.632], [9.516, 5.508, 16.067], [3.526, 0.163, 21.819], [5.174, 5.441, 19.894], [6.076, 3.559, 14.41], [2.061, 0.16, 23.217], [4.608, 5.684, 13.056], [6.208, 7.262, 19.504], [1.716, 1.613, 18.798], [10.041, 1.964, 20.066], [0.133, 3.954, 17.726], [0.759, 5.415, 23.584], [4.688, 1.902, 19.969], [8.449, 5.413, 23.635], [4.64, 5.41, 22.107], [3.575, 8.651, 18.392], [6.01, 1.914, 23.579], [10.345, 7.278, 17.894], [7.99, 6.876, 18.861], [0.944, 4.758, 15.952], [2.78, 6.886, 19.148], [8.779, 0.161, 21.826], [0.805, 0.16, 21.636], [6.054, 0.16, 21.626], [3.819, 5.429, 18.013], [9.89, 5.414, 22.111], [4.358, 9.996, 15.582], [0.477, 3.5, 14.175], [2.708, 4.032, 18.965], [8.27, 8.184, 16.187], [1.834, 9.249, 19.076], [7.596, 4.521, 10.018], [5.594, 5.155, 14.51], [5.577, 7.994, 12.486], [9.798, 10.389, 17.813], [5.029, 3.717, 17.809], [2.294, 5.84, 16.796], [9.484, 9.2, 13.767], [9.196, 7.214, 14.558], [3.49, 2.152, 17.754]]}, "structure_after_r2SCAN": {"cell_angstrom": [10.5, 10.5, 29.0], "elements": "O O O O Si O Si O O O O O Si O O Si Si Si O Si Si O O O Si O Si O O Si O O O Si O O O O O Si Si O O Si O O O O O Si Si O O O O O O Si Si O Si O O O Si Si O O Si O O Si O O Hf Hf O O O O O O O O O Hf Hf O Hf O Hf Hf Hf Hf O O Hf O Hf O O O O O O O O Hf Hf O Hf Hf Hf O O O Hf O O O O O O Hf O Hf O O O O O O Hf Hf O O O Hf O O O O Hf Hf Tc O O O O O Tc O O O O O Y Y", "tags": "10110000110111101011100100001110110111110001000101110100000011100101001011211212112221121211122221221211121222221122222121121111121221211112221211111111111111", "positions_angstrom": [[3.405, 9.276, 11.481], [8.443, 6.073, 7.902], [9.09, 5.423, 12.996], [5.576, 0.034, 12.176], [9.724, 2.888, 8.384], [2.887, 0.908, 8.088], [4.263, 3.494, 7.056], [10.034, 6.24, 5.892], [1.086, 9.348, 9.935], [0.976, 9.031, 12.376], [4.219, 4.968, 6.389], [9.081, 6.145, 10.663], [3.422, 1.86, 9.339], [4.89, 6.534, 10.472], [0.892, 4.475, 11.819], [7.697, 0.242, 5.913], [10.392, 10.151, 12.993], [8.454, 5.959, 6.269], [7.219, 1.578, 11.03], [2.273, 3.704, 11.385], [8.238, 4.921, 11.552], [3.634, 6.554, 8.251], [2.22, 6.694, 6.086], [0.891, 0.614, 13.896], [1.938, 1.7, 7.002], [7.77, 4.581, 5.679], [6.352, 8.117, 6.173], [4.83, 7.526, 6.029], [6.79, 5.522, 12.166], [6.038, 0.575, 10.706], [8.83, 3.352, 11.849], [3.028, 2.708, 6.3], [8.92, 8.852, 9.154], [8.756, 5.346, 9.287], [8.655, 2.882, 7.196], [9.358, 1.896, 9.614], [4.097, 0.22, 17.97], [2.813, 3.153, 12.843], [2.307, 2.342, 10.448], [8.808, 1.884, 11.141], [7.491, 9.409, 8.556], [9.236, 10.458, 5.47], [0.541, 7.594, 7.987], [1.92, 8.678, 11.134], [6.641, 9.567, 5.441], [3.904, 3.24, 8.648], [10.012, 4.357, 9.018], [6.578, 9.837, 9.821], [6.643, 8.289, 7.756], [3.407, 6.255, 9.855], [5.496, 6.418, 11.935], [4.089, 9.423, 14.011], [7.672, 0.173, 7.548], [0.663, 5.97, 14.257], [0.144, 10.117, 7.755], [0.609, 8.67, 5.586], [5.844, 3.1, 6.885], [0.024, 8.908, 8.835], [0.727, 7.261, 6.387], [7.322, 1.73, 5.361], [0.11, 4.864, 13.194], [5.752, 9.955, 16.108], [3.061, 4.803, 10.492], [1.306, 0.767, 5.83], [0.179, 10.134, 6.124], [4.675, 9.261, 12.455], [0.671, 2.4, 7.802], [2.29, 7.196, 10.584], [3.73, 6.478, 6.653], [7.495, 7.1, 5.627], [4.71, 1.187, 10.03], [7.357, 3.101, 6.268], [7.346, 4.476, 18.692], [6.742, 1.889, 19.294], [6.873, 7.356, 23.345], [0.494, 3.612, 19.631], [3.605, 1.219, 15.4], [8.02, 2.107, 23.772], [1.902, 3.044, 16.143], [8.347, 3.858, 21.96], [6.654, 9.377, 19.024], [9.557, 9.053, 20.16], [2.77, 5.603, 23.77], [0.373, 3.854, 21.767], [0.334, 9.106, 23.725], [-0.066, 0.418, 19.509], [1.828, 2.252, 14.311], [8.022, 9.105, 23.773], [8.384, 8.861, 17.985], [5.621, 3.859, 21.76], [5.541, 0.463, 19.604], [5.825, 3.664, 19.552], [0.454, 7.551, 19.679], [6.873, 3.856, 23.346], [2.776, 9.11, 23.769], [5.58, 9.108, 23.714], [4.212, 9.109, 22.239], [6.743, 6.25, 14.826], [9.464, 9.107, 22.25], [2.775, 2.107, 23.769], [4.604, 7.399, 18.026], [3.092, 3.856, 21.952], [9.647, 0.723, 11.952], [9.975, 5.611, 20.0], [4.36, 9.064, 20.139], [3.096, 7.357, 21.96], [2.978, 9.021, 16.401], [4.212, 2.108, 22.239], [6.876, 0.355, 23.346], [0.331, 2.108, 23.727], [9.464, 2.108, 22.252], [1.626, 3.855, 23.35], [8.828, 5.588, 18.119], [4.358, 5.47, 15.898], [8.345, 7.36, 21.954], [5.575, 5.607, 23.717], [1.626, 7.356, 23.35], [5.622, 7.355, 21.758], [0.374, 7.359, 21.766], [9.245, 5.621, 16.143], [3.095, 0.359, 21.953], [4.788, 5.635, 20.015], [5.868, 3.614, 14.578], [1.63, 0.356, 23.351], [4.48, 5.726, 13.093], [5.821, 7.458, 19.626], [1.306, 1.797, 18.991], [9.613, 2.158, 20.196], [-0.224, 4.104, 17.849], [0.328, 5.611, 23.718], [4.28, 2.088, 20.08], [8.018, 5.609, 23.769], [4.209, 5.606, 22.241], [3.167, 8.851, 18.536], [5.58, 2.109, 23.713], [9.956, 7.454, 18.009], [7.58, 7.052, 18.923], [0.627, 4.756, 16.04], [2.336, 7.07, 19.196], [8.348, 0.356, 21.96], [0.374, 0.356, 21.77], [5.623, 0.356, 21.76], [3.443, 5.594, 18.148], [9.46, 5.61, 22.245], [4.153, 10.087, 15.68], [0.266, 3.53, 14.187], [2.312, 4.217, 19.116], [8.001, 8.32, 16.21], [1.428, 9.44, 19.235], [7.565, 4.483, 9.98], [5.413, 5.223, 14.597], [5.607, 7.947, 12.484], [9.41, 10.554, 17.924], [4.635, 3.884, 17.946], [1.994, 5.85, 16.826], [9.376, 9.218, 13.769], [8.979, 7.279, 14.622], [3.095, 2.314, 17.98]]}, "run_times": ["melt and quench of 2 cells with the learned potential PET-MAD, 64 runs (158 atoms): 2,080 to 5,128 s each on 4 vCPUs (AMD EPYC, Intel Xeon).", "r²SCAN relaxation, 128 runs (158 atoms): 125 to 677 s each on 16 vCPUs (AMD EPYC, Intel Xeon).", "HSE06 single point, 3 runs (158 atoms): 720 to 1,061 s each on 16 vCPUs (AMD EPYC)."]}